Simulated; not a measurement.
{"formula": "Y2Ni4CuGa3", "space_group": "P-4m2", "property": "optical response and colour of a metal", "method": {"name": "r²SCAN", "program": "dft", "known_error": "In our tests on 21 metals, its reflectance near 633 nm missed the measured one by 4 percentage points in the median, but by 19 to 28 in copper, TiN and AuAl₂, and in an earlier test by 38 in VN."}, "notes": ["The spectrum is that of independent particles, without local fields or spin–orbit coupling. The free electrons' damping isn't calculated, but taken as 0.1 eV. The transitions between bands are smeared by 0.1 eV, and their lifetimes, which would smooth peaks and dips, are left out.", "A reflectance is a flat surface's at normal incidence, and the colour is that of its mirror reflection in daylight. They and ε are means over polarisations. The film is free-standing and has that mean ε, and the sunlight is AM1.5G. The sphere is far smaller than the wavelength, and a value for a range is a mean over photon energy.", "The lowest plasmon is taken as the first energy at which ε₁ rises through zero with an ε₂ under 2, or under 5 if that zero is sharp. The strongest peak of energy loss can lie far higher. Over 8 eV ε₁ often grazes zero, so the plasmon can be many eV wide, and another zero could have counted. Its energy hasn't been tested against measurement."], "values": {"unscreened_plasma_energy_of_free_electrons_eV": 4.28, "least_unscreened_plasma_energy_over_polarisations_eV": 3.42, "polarisation_of_plasmon_and_onset": "across c", "lowest_plasmon_eV": 14.37, "interband_onset_eV": null, "reflectance_percent": {"450 nm": 57, "550 nm": 57, "633 nm": 58, "650 nm": 59}, "permittivity_at_633_nm": {"ε1": -5.7, "ε2": 16}, "interband_ε2": {"0.5 eV": 91, "0.75 eV": 59, "1 eV": 37, "1.25 eV": 25, "1.5 eV": 18, "2 eV": 16, "3 eV": 9.0, "5 eV": 5.8}, "plasmonic_quality_−ε1/ε2_at_633_nm": 0.36, "colour_CIELAB": {"L*": 80, "a*": 0, "b*": 1, "C*": 1}, "sunlight_absorbed_by_an_opaque_piece_percent": 35, "daylight_through_a_10_nm_film_percent": 28, "width_of_hyperbolic_range_eV": 0.0, "absorption_of_a_small_sphere_in_water_um2_per_um3": {"400 to 700 nm": 21, "700 to 1350 nm": 5.3}, "mean_interband_ε2_from_800_to_2500_nm": 41}, "structure": {"cell": {"a": 3.867, "c": 10.462}, "sites": [["Y", "2g", 0, 0.5, 0.2586], ["Ni", "1a", 0, 0, 0], ["Ni", "1b", 0.5, 0.5, 0], ["Ni", "2g", 0, 0.5, 0.6397], ["Cu", "1c", 0.5, 0.5, 0.5], ["Ga", "1d", 0, 0, 0.5], ["Ga", "2g", 0, 0.5, 0.868]], "relaxed_in": "r²SCAN", "starting_structure": "a calculated one from the Alexandria database"}, "ground_state": {"method": "r²SCAN", "program": "dft", "energy_above_hull_meV_per_atom": 43, "magnetic_order": "none"}, "notes_on_the_results": {"notes": ["The free electrons' plasma energy is 4.28 eV (4.7 across c and 3.4 along c). The plasmon is given for light polarised across c, where the crystal conducts best. That polarisation's ε₁ first rises through zero at 5.91 eV, but with an ε₂ of 4.7 that is too damped to count as a plasmon. With such a loss a zero counts only if its width is under a fifth of its energy, and this one's width is more than that energy. The lowest zero that is sharp, or has little loss, is the plasmon at 14.37 eV.", "For light polarised across c, the ε₂ of the transitions between bands is already over 1 at 0.3 eV, the lowest energy that is looked at, so no onset is given. A clear window, in which it stays under 1 just above the plasmon, is looked for only where the plasmon lies under 5 eV.", "At 633 nm, depending on the polarisation, it reflects 59% across c and 56% along c, a contrast of 3 points.", "The absorption of a small sphere of it in water has no strong, clear peak between 0.5 and 5 eV, but rises to 77 μm² per μm³ by 5 eV. The sphere's plasmon needs ε₁ near −3.5 and a small ε₂.", "From 5.91 eV to 6.88 eV, ε₁ is negative for one polarisation and positive for another, and that is the widest of several such stretches. But to count as hyperbolic it has to be larger in size than ε₂ in both, and no such range is 0.05 eV wide. Within that stretch it comes nearest at 6.45 eV, where ε is 0.66 + 5.2i across c and −0.91 + 6.9i along c."]}, "run_times": {"this_property": ["r²SCAN single point with independent-particle optics (10 atoms, 384 k-points, 192-point k-mesh for the optics, 158 bands, k·p interpolation between the k-points): 2.0 min on 4 vCPUs (AMD EPYC)."]}}